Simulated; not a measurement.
{"formula": "LaPaSe4", "space_group": "P4/mmm", "property": "relaxed structure and formation energy", "method": {"name": "r²SCAN+rVV10", "program": "dft", "known_error": "On compounds of Pa to Cm in our tests, with or without rVV10, it missed over 50 measured formation enthalpies by 0.07 to 0.08 eV per atom and 147 volumes by 2.2% on average. Its competing phases and elements may have used any of our builds. Put on one zero, their energies agreed within 0.13 meV per atom in nine of ten, but about one magnetic run in fifty ended in another state."}, "notes": ["A learned potential took the relaxation's first steps, and DFT finished it. No distortion of lower symmetry was looked for, except any that an order of spins or orbitals brings, so the crystal may be unstable against one.", "The values with spin–orbit coupling rest on a further run, with no atom moved. All the others leave it out. With Pa to Cm we haven't tested the coupling's effect on the formation energy against measurement, and it can differ much between functionals and between programs.", "The hull is built from a list of measured and predicted phases of these elements, in the same method. Most of those were relaxed by a learned potential and then loosely by DFT, which in a few left the potential's cell as it was.", "In our tests the cohesive energies of Th to Cm missed by up to 1 eV per atom.", "Our list of phases has no other structure of this formula, so none was compared.", "Few compounds of Pa have been made, so a missing competing phase is likelier than usual.", "Protactinium has no stable isotope, so this crystal is radioactive.", "Its two gaps alone don't show whether spin–orbit coupling has inverted the bands.", "With spin–orbit coupling a gap in r²SCAN+rVV10 is usually too narrow, unless the bands are inverted, so it needn't be nearer the real one than the gap without."], "caution": "Some of these results are doubtful; see the notes after them.", "structure": {"cell": {"a": 4.858, "c": 6.968}, "sites": [["La", "1a", 0, 0, 0], ["Pa", "1d", 0.5, 0.5, 0.5], ["Se", "4i", 0, 0.5, 0.2659]], "relaxed_in": "r²SCAN+rVV10", "before_relaxation": {"source": "a calculated one from the Alexandria database", "space_group": "P4/mmm", "cell": {"a": 4.883, "c": 7.02}, "sites": [["La", "1a", 0, 0, 0], ["Pa", "1d", 0.5, 0.5, 0.5], ["Se", "4i", 0, 0.5, 0.266]]}}, "values": {"formation_energy_eV_per_atom": -1.818, "energy_above_hull_meV_per_atom": 56, "cohesive_energy_eV_per_atom": 5.47, "band_gap_eV": 0.23, "gap_is_direct": false, "least_direct_gap_eV": 0.38, "density_g_per_cm3": 6.93, "volume_Å3_per_atom": 27.4, "magnetic_order": "none", "formation_energy_with_spin_orbit_eV_per_atom": -1.827, "band_gap_with_spin_orbit_eV": 0.12, "least_direct_gap_with_spin_orbit_eV": 0.2, "dimensions_of_bonding": 3, "is_polar": false, "nearest_neighbours_Å": {"Pa–Se": 2.93, "La–Se": 3.06}, "neighbours": {"La": "8 Se at 3.06 Å [LaSe₈ cube]", "Pa": "8 Se at 2.93 Å [PaSe₈ cube]", "Se": "2 Pa at 2.93 Å and 2 La at 3.06 Å"}, "lowest_mixture_of_other_formulas": [{"formula": "La2PaSe5", "space_group": "Pnma", "share_of_atoms": 0.667, "formation_energy_eV_per_atom": -2.133, "structure_is_by_analogy": true}, {"formula": "PaSe3", "space_group": "P2_1/m", "share_of_atoms": 0.333, "formation_energy_eV_per_atom": -1.356, "structure_is_by_analogy": true}], "energy_above_that_mixture_meV_per_atom": 56}, "notes_on_the_results": {"notes": ["With a gap as narrow as this crystal's, r²SCAN+rVV10 can put the wrong valley lowest, as it does in Ge.", "Through its 8 Se, La shares edges with 4 La and 8 Pa. Through its 8 Se, Pa shares edges with 8 La and 4 Pa.", "The formation energy is relative to double hcp La, tetragonal Pa and trigonal Se.", "No moments survive from a start with parallel spins.", "The band gap is indirect, from M to A. The least direct gap lies at a point near k = (0.5, 0.5, 0.13). Here k is in the reciprocal axes of the conventional cell.", "In r²SCAN+rVV10, a gap as narrow as this crystal's is often half the real one, or less."]}, "run_times": {"relaxation_and_ground_state": ["The learned potential PET-MAD, first guess at the structure, which DFT may not use (6 atoms): 17 s on 4 vCPUs (AMD EPYC).", "r²SCAN+rVV10 single point, 5 runs (6 atoms): from 7 s (72 k-points) to 11 s (64 k-points, spin-polarised) on 4 vCPUs (Intel Xeon), summing to 46 s.", "r²SCAN+rVV10 relaxation (6 atoms, 100 k-points, 4 steps): 13 s on 4 vCPUs (Intel Xeon).", "r²SCAN+rVV10 single point with band energies, 4 runs (6 atoms, 150 k-points): from 6 s (bands at 12 k-points) to 15 s (bands at 88 k-points) on 4 vCPUs (Intel Xeon), summing to 38 s.", "r²SCAN+rVV10+SOC single point with band energies (6 atoms, 72 k-points, bands at 13 k-points): 12 s on 4 vCPUs (Intel Xeon).", "r²SCAN+rVV10+SOC single point with band energies (6 atoms, 72 k-points, with a search for the band edges over many further k-points): 10 s on 16 vCPUs (Intel Xeon).", "Together these used 11 vCPU-minutes."]}}